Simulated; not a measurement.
{"formula": "CaHfO3", "space_group": "P4/mbm", "property": "spin–orbit splittings at the band edges", "method": {"name": "r²SCAN with spin–orbit coupling", "program": "dft", "known_error": "In our tests on 11 semiconductors with no atom heavier than tellurium, r²SCAN's split-off energies were typically 5% under the measured ones (in Carrier and Wei, arXiv:cond-mat/0403409), while its gaps are usually too narrow, and its spin splittings have had only one test against measurement (Sakano et al., arXiv:1205.3005)."}, "notes": ["The bands, and so the gap, were made self-consistent with spin–orbit coupling, with no atom moved.", "The crystal has an inversion, which with time reversal keeps every level twofold, so no band's spins are split.", "The remaining notes are on the crystal's structure and ground state.", "The gap in r²SCAN is typically 20 to 30% too narrow, by our tests.", "With spin–orbit coupling a gap in r²SCAN is usually too narrow, so it needn't be nearer the real one than the gap without."], "caution": "The crystal's structure or ground state is in some doubt; see the notes after the results.", "structure": {"cell": {"a": 5.623, "c": 4.099}, "sites": [["Ca", "2c", 0, 0.5, 0.5], ["Hf", "2a", 0, 0, 0], ["O", "2b", 0, 0, 0.5], ["O", "4g", 0.1765, 0.6765, 0]], "relaxed_in": "r²SCAN", "starting_structure": "a calculated one from the Alexandria database"}, "values": {"r²SCAN_gap_without_the_coupling_eV": 4.18, "r²SCAN_gap_with_the_coupling_eV": 4.07, "valence_top_at": "Γ", "conduction_bottom_at": "Γ", "valence_spin_splitting_meV": 0, "valence_spin_splitting_coefficient_α_eV_Å": 0, "conduction_spin_splitting_meV": 0, "conduction_spin_splitting_coefficient_α_eV_Å": 0}, "ground_state": {"method": "r²SCAN", "program": "dft", "energy_above_hull_meV_per_atom": 71, "magnetic_order": "none"}, "notes_on_the_results": {"notes": ["Without the coupling, neither edge is a threefold level that lies clear of the other bands, so no split-off energy is given.", "The remaining notes are on the crystal's structure and ground state.", "The crystal lies 71 meV per atom above another structure of this formula, one from the Materials Project in space group Pnma."]}, "run_times": {"this_property": ["r²SCAN+SOC single point with band energies (10 atoms, 72 k-points, with a search for the band edges over many further k-points): 10 s on 16 vCPUs (AMD EPYC)."]}}